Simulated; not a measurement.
{"step": "Al(N(CH3)2)3* + Ta(CH3)3Cl2* → Al(N(CH3)2)3Cl* + Ta(CH3)3Cl*", "face": "Al₃Ta(110)", "about": "Part of a network of reactions for the thermal atomic layer deposition of Al3Ta on itself. The slab was cut from the crystal at rev-vdW-DF2's lattice (a = 3.846, c = 8.550 Å), and is 8.1 Å thick, with its lowest 57% of atoms held and Al outermost. In rev-vdW-DF2 it had the lowest surface energy of 23 endings of 9 low-index faces that aren't polar, each in its smallest cell, at chemical potentials midway between those of the film's equilibria with its two neighbouring solids. In rev-vdW-DF2's tests of this slab with Cl, CO and an adatom, a finer k-mesh than the energies' moved an energy of adsorption by up to 0.01 eV (0.7%), a wider cell (where the site was the same) by 0.01 eV (0.6%), and more held layers by 0.04 eV (2.3%), where the percentages are of those energies' mean size.", "method": "Plane-wave PAW DFT in our DFT code. rev-vdW-DF2 made the structures and vibrations, from starts that learned potentials proposed, and r²SCAN+rVV10, optB88-vdW and RPBE are single points on those structures. optB88-vdW is close kin to rev-vdW-DF2, so their agreement shows little, and RPBE has no dispersion, so it binds large fragments too weakly. A star marks what is adsorbed. Each fragment is alone in its cell on a clean face, where a film that grows is crowded and rough. Energies are electronic, with no zero-point energy unless they say so. The slab is Al88Ta24, with its lowest 64 atoms held, in a cell of 1.86 nm² by 27.5 Å, with a dipole correction. Its k-mesh is 2×2 shifted for structures and 3×3 shifted for energies, which are extrapolated from a Gaussian smearing of 0.2 eV. Each energy had a search for lower electronic states. rev-vdW-DF2's also tested for a magnet, and the other methods have spin only where it found one. Wavenumbers are with the slab held still, so by the reduced mass the stretch of a bond to one of its atoms is too low, by up to about half where that atom is much the lighter. Reactants and products are each at their lowest found, and apart, from runs that aren't among those timed here. For a metal complex that any cycle doses, a whole silane, H2, O2, O3 and N2O, that is only among the forms in which it lands from the gas. Atoms count as bonded within 1.22 times the sum of their covalent radii plus 0.1 Å, and hollows of different stacking aren't told apart.", "search": "The learned potential PET-MAD began 18 scans and 40 guesses with the bonds half made, and refined the lowest, which it also tried at 24 other places. Another learned potential climbed from 32 copies of the lowest tops. DFT tried 4 of the lowest paths, and a lower one may exist. Moves between sites and conformers are taken to be faster than the step. One calculator jumped between all these structures, which is the likely cause of any warning on its trajectory's energy.", "known_errors": ["Against 15 barriers of small molecules on Ru, Rh, Ir and NiAl, derived from measurements (three are those of functionals that match molecular beams, one of them RPBE), the mean absolute error was 0.41 eV (46% of the mean size) in rev-vdW-DF2, 0.50 (55%) in r²SCAN+rVV10, 0.35 (39%) in optB88-vdW and 0.16 (18%) in RPBE. On average rev-vdW-DF2 put the 7 from the gas 0.56 eV (77%) too low, the 5 splittings on the surface 0.29 eV (31%) too low and the 3 recombinations 0.28 eV (22%) too high. In rev-vdW-DF2, 29 differences between them of over 0.2 eV (0.87 on average) were 58% off, and 86% had the right sign. So rev-vdW-DF2 missed our pass mark (0.2 eV and 25%, with differences under 50% off and 85% right in sign). RPBE met it. Trends between faces are barely tested. No measured case had a halogen, a precursor or a large ligand, or was on Mo or a silicide.", "In all 26 whole reactions that were checked against tabulated enthalpies (of metal halides, carbonyls and RuO₄), all four methods put the way from the gaseous precursor to the film too far uphill, by a mean 1.6 to 1.9 eV a molecule (47% to 57% of the mean size). Their spread doesn't show this error, and how it's shared among the steps is unknown.", "A random 162 steps were searched again on PET-MAD alone, about three times as hard and from another seed. In rev-vdW-DF2 its top was over 0.1 eV lower (about 14% of a typical barrier) in 24, and that much higher in 11. Only 10 of the lower ones were converged saddles that lead to the products, and those were at most 0.5 eV lower.", "As a test of the program alone, VASP made r²SCAN+rVV10 single points on the same structures for 1099 steps of smaller fragments without spin. Its barriers differed from our DFT code's by a mean 0.004 eV (0.6% of their mean size), and by at most 0.03."], "outcome": "The top is a saddle that was converged on DFT's forces, with a negative curvature along its mode. DFT relaxations from its two sides gave the structures before and after it. Those could stop at 0.05 eV/Å, so either may be a shelf and no true minimum.", "top_above_the_reactants_eV": {"rev-vdW-DF2": 0.41, "r²SCAN+rVV10": 0.44, "optB88-vdW": 0.46, "RPBE": 1.56, "range": "1.15 eV, 160% of their mean size (0.05 eV without RPBE)"}, "reaction_energy_eV": {"rev-vdW-DF2": -1.53, "r²SCAN+rVV10": -1.54, "optB88-vdW": -1.42, "RPBE": -0.52, "range": "1.02 eV, 81% of their mean size (0.12 eV without RPBE)", "signs": "agree"}, "rates": {"about": "By transition-state theory, at kT/h over the highest in free energy of the top and the two sides, with no tunnelling, diffusion or count of equivalent paths. Where two fragments meet, a constant is per site, and is to be multiplied by both coverages. The adsorbate's atoms vibrate harmonically on a rigid slab, with imaginary modes and those under 50 cm⁻¹ raised to that, which understates the entropy of what is loosely bound.", "°C": [200, 300, 400], "forward": {"rev-vdW-DF2_zero_point_change_to_the_top_eV": 0.08, "rev-vdW-DF2_prefactor_over_the_top_at_300_°C_per_s": "1.2e+10", "log10_rate_constant_per_s": {"rev-vdW-DF2": [4.9, 5.8, 6.4], "r²SCAN+rVV10": [4.7, 5.5, 6.1], "optB88-vdW": [4.4, 5.3, 6.0], "RPBE": [-7.2, -4.3, -2.2], "range": [12.1, 10.1, 8.6], "range_without_RPBE": [0.5, 0.5, 0.4]}}, "backward": {"rev-vdW-DF2_zero_point_change_to_the_top_eV": -0.01, "rev-vdW-DF2_prefactor_over_the_top_at_300_°C_per_s": "3.5e+13", "log10_rate_constant_per_s": {"rev-vdW-DF2": [-7.1, -3.4, -0.9], "r²SCAN+rVV10": [-7.5, -3.8, -1.2], "optB88-vdW": [-6.5, -3.0, -0.5], "RPBE": [-8.5, -4.6, -1.9], "range": [2.0, 1.6, 1.4], "range_without_RPBE": [1.0, 0.8, 0.7]}}}, "in_rev-vdW-DF2": {"apart": {"Al(N(CH3)2)3*": "Al to 3 Al and 1 Ta; N to 1 Al (×2)", "Ta(CH3)3Cl2*": "Cl to 1 Al", "Al(N(CH3)2)3Cl*": "Al to 1 Al; N to 1 Al (×3)", "Ta(CH3)3Cl*": "Ta to 4 Al and 1 Ta; C to 1 Al (×3); Cl to 1 Al"}, "along_the_path": {"before": {"eV_against_the_top_on_the_structures_mesh": -0.35, "parting_Ta29–Cl43_Å": 2.56, "forming_Al1–Cl43_Å": 3.42, "bonded": "Al to 2 Al and 1 Ta; N to 1 Al (×2); Ta to 4 Al and 1 Ta; C to 1 Al; Cl to 2 Al; Cl to 1 Al"}, "top": {"eV_against_the_top_on_the_structures_mesh": 0.0, "parting_Ta29–Cl43_Å": 3.24, "forming_Al1–Cl43_Å": 2.86, "bonded": "Al to 2 Al; N to 1 Al (×2); Ta to 4 Al and 1 Ta; C to 1 Al; Cl to 2 Al; Cl to 1 Al"}, "after": {"eV_against_the_top_on_the_structures_mesh": -1.58, "parting_Ta29–Cl43_Å": 5.52, "forming_Al1–Cl43_Å": 2.16, "bonded": "N to 1 Al (×2); Ta to 4 Al and 1 Ta; C to 1 Al (×3); Cl to 1 Al"}}, "at_the_top": {"bonds_to_the_slab_Å": {"Al1–Al(s)": [2.91, 2.92], "N6–Al(s)": [2.06], "N15–Al(s)": [2.0], "Ta29–Ta(s)": [2.83], "Ta29–Al(s)": [2.9, 2.93, 3.22, 3.29], "C38–Al(s)": [2.23], "Cl42–Al(s)": [2.47, 2.53], "Cl43–Al(s)": [2.26]}, "own_bonds_Å": {"Al1–N6": 1.95, "C2–N6": 1.48, "N6–C7": 1.48, "Al1–N15": 1.96, "C11–N15": 1.48, "N15–C16": 1.48, "Al1–N24": 1.84, "C20–N24": 1.45, "N24–C25": 1.45, "Ta29–C30": 2.22, "Ta29–C34": 2.2, "Ta29–C38": 2.35, "Ta29–Cl42": 2.71}, "bader_charge_e": "not given, as its basins were doubtful", "work_function_eV": {"clean": 4.01, "with_it": 3.61}, "d_band_centre_of_the_bonded_atoms_when_clean_eV": 0.47, "largest_move_of_a_slab_atom_Å": 0.17, "wavenumbers_cm-1": "105i 38 51 58 62 66 73 78 90 109 119 124 134 146 151 155 162 171 178 187 189 203 204 205 206 224 228 245 254 264 267 275 278 280 288 328 330 346 350 360 369 386 396 401 439 453 462 486 513 528 544 545 594 600 685 697 724 882 890 963 1009 1014 1051 1059 1066 1075 1081 1092 1116 1126 1130 1147 1163 1168 1197 1201 1210 1240 1344 1366 1369 1372 1380 1388 1391 1391 1397 1401 1405 1406 1412 1416 1419 1424 1429 1432 1439 1447 1450 1455 1461 1464 2805 2845 2847 2848 2856 2866 2871 2880 2897 2904 2908 2932 2940 2951 2952 2955 2959 2965 2972 2983 2991 2998 3008 3011 3032 3048 3053", "structure_Å": "Al1 0.00 0.00 2.33; C2 -0.42 -2.92 2.78; H3 -1.40 -2.91 2.29; H4 0.01 -3.92 2.59; H5 -0.55 -2.80 3.87; N6 0.47 -1.89 2.21; C7 1.84 -2.18 2.69; H8 2.57 -1.50 2.24; H9 1.91 -2.11 3.79; H10 2.12 -3.22 2.42; C11 -2.27 1.55 2.49; H12 -2.15 1.67 3.58; H13 -1.62 2.28 1.97; H14 -3.32 1.79 2.24; N15 -1.93 0.16 2.09; C16 -2.84 -0.72 2.86; H17 -3.87 -0.34 2.80; H18 -2.85 -1.74 2.45; H19 -2.54 -0.75 3.93; C20 0.42 2.14 4.24; H21 1.47 2.38 4.49; H22 0.16 2.75 3.36; H23 -0.21 2.50 5.09; N24 0.21 0.73 4.00; C25 0.71 -0.04 5.13; H26 1.81 0.03 5.26; H27 0.25 0.32 6.07; H28 0.45 -1.11 5.03; Ta29 5.64 2.17 1.68; C30 7.59 1.61 2.58; H31 8.01 0.67 2.18; H32 7.29 1.41 3.63; H33 8.39 2.36 2.63; C34 4.37 3.40 3.00; H35 4.86 4.28 3.44; H36 3.44 3.75 2.50; H37 4.04 2.75 3.83; C38 5.40 -0.07 2.32; H39 6.34 -0.60 2.52; H40 4.60 -0.83 2.24; H41 5.10 0.45 3.26; Cl42 6.96 4.51 2.02; Cl43 2.65 1.08 2.28; Al(s) 0.34 -1.90 0.15; Al(s) -1.90 -0.13 0.12; Ta(s) 5.33 2.36 -1.12; Al(s) 5.55 4.94 0.04; Al(s) 5.12 -0.21 0.11; Al(s) 2.86 1.48 0.07; Al(s) 7.80 3.23 0.01"}}, "notes": ["Ta(CH3)3Cl2* is taken as it lands from the gas, with no full bond from its Ta to the slab. A form with one may be much lower, and may be the one in which it lands on another face.", "Whatever has over nine atoms other than H is in a wider cell than the rest. Each energy is taken against its own cell's clean slab."], "run_times": ["a search for a fragment's poses with the learned potential PET-MAD (140 atoms): 1,957 s on 16 vCPUs (AMD EPYC).", "a search for a step's saddles with the learned potential PET-MAD (155 atoms): 4,283 s on 16 vCPUs (Intel Xeon).", "rev-vdW-DF2 search for a saddle and its ends in our DFT code, with the learned potential PET-MAD choosing the steps, 2 runs (155 atoms): 2,291 to 4,515 s each on 16 vCPUs (AMD EPYC, Intel Xeon).", "rev-vdW-DF2 relaxation of a slab in our DFT code (112 atoms): 74 s on 16 vCPUs (AMD EPYC).", "rev-vdW-DF2 single point on a slab in our DFT code, with a search for lower electronic states, 2 runs (112 atoms): 42 to 577 s each on 16 vCPUs (AMD EPYC).", "r²SCAN+rVV10 single point on a slab in our DFT code, with a search for lower electronic states, 2 runs (112 to 155 atoms): 257 to 670 s each on 16 vCPUs (AMD EPYC, Intel Xeon).", "optB88-vdW single point on a slab in our DFT code, with a search for lower electronic states, 2 runs (112 to 155 atoms): 103 to 142 s each on 16 vCPUs (AMD EPYC, Intel Xeon).", "RPBE single point on a slab in our DFT code, with a search for lower electronic states, 2 runs (112 to 155 atoms): 89 to 378 s each on 16 vCPUs (Intel Xeon).", "searches for saddles and their ends with a learned potential, and not DFT (155 atoms): 67 s on one shared H100.", "rev-vdW-DF2 single point on a slab in our DFT code, with a search for lower electronic states (155 atoms): 559 s on 32 vCPUs (Intel Xeon).", "rev-vdW-DF2 force constants of an adsorbate by finite differences in our DFT code, 8 runs (155 atoms): 1,666 to 3,402 s each on 16 vCPUs (AMD EPYC, Intel Xeon)."]}